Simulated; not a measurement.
{"formula": "BaMoO4", "space_group": "I4_1/amd", "property": "refractive index and optical absorption", "method": {"name": "r²SCAN by independent particles, moved to HSE06's gap, without excitons, local fields, phonons or spin–orbit coupling", "program": "dft", "known_error": "In our tests on 54 crystals with direct gaps over 1.2 eV, it missed the refractive index measured below the gap by 3% on average, while Abbe numbers were about a quarter too high, and absorption near the edge was often only half the measured."}, "notes": ["The onsets share the error of HSE06's gap. In our tests on 35 oxides of early transition metals to which it gave over 4 eV, HSE06's gap was always wider than the measured one, mostly an edge of absorption, by 1.0 eV on average.", "The remaining notes are on the crystal's structure and ground state.", "In a wide-gap oxide of Ti, V, Nb, Ta, Mo or W, the gap in r²SCAN is typically 0 to 15% below the measured edge of absorption, by our tests."], "caution": "The crystal's structure or ground state is in some doubt; see the notes after the results.", "structure": {"origin_choice": 2, "cell": {"a": 8.018, "c": 7.14}, "sites": [["Ba", "4a", 0, 0.75, 0.125], ["Mo", "4b", 0, 0.25, 0.375], ["O", "16h", 0, 0.076, 0.2227]], "relaxed_in": "r²SCAN", "starting_structure": "a calculated one from the Open Quantum Materials Database"}, "values": {"refractive_index_at_long_wavelengths": 1.84, "electronic_permittivity": 3.39, "refractive_index_at_589_nm": 1.88, "refractive_index_at_589_nm_by_polarisation": {"across c": 1.84, "along c": 1.94}, "birefringence_at_long_wavelengths": 0.096, "birefringence_at_589_nm": 0.103, "abbe_number": 34, "onset_of_direct_absorption_at_1_per_μm_eV": 5.55, "onset_above_band_gap_eV": 0.13, "onset_of_direct_absorption_at_10_per_μm_eV": 5.9, "direct_absorption_at_589_nm_per_μm": 0, "efficiency_of_an_ideal_solar_cell_0.5_μm_thick_by_direct_absorption_percent": 0.0}, "ground_state": {"method": "r²SCAN", "program": "dft", "energy_above_hull_meV_per_atom": 35, "magnetic_order": "none"}, "notes_on_the_results": {"notes": ["Every transition is moved up by 1.06 eV, which makes the least direct gap 5.46 eV, as in HSE06. The band gap in HSE06 is 5.42 eV, and without phonons nothing is absorbed between the two.", "The transition across r²SCAN's least direct gap, at Γ, is forbidden or nearly so: its Kane energy 2|p|²/m is under 0.01 eV. The first transition at that point whose mean Kane energy is 1 eV or more lies 0.10 eV higher.", "Some polarisation reaches 1 per μm at 5.54 eV, and at 5.68 eV all of them do, a spread of 0.14 eV. By axis, it is first reached at 5.54 eV across c and 5.68 eV along c.", "Up to 12 eV, the mean ε₂, smoothed, has peaks of 7.6 at 6.4 eV, 5.7 at 9.3 eV and 4.7 at 11.0 eV.", "The remaining notes are on the crystal's structure and ground state.", "The crystal lies 35 meV per atom above another structure of this formula, a measured one (COD 2300459) in space group I4_1/a."]}, "run_times": {"this_property": ["HSE06 single point with band energies (12 atoms, 3×3×3 k-mesh, bands at 4 k-points): 10 s on 16 vCPUs (AMD EPYC).", "r²SCAN single point with independent-particle optics, 2 runs (12 atoms, 72 k-points): 10 s (1 k-point for the optics, 45 empty bands) and 2.3 min (66 empty bands) on 4 vCPUs (AMD EPYC).", "Together these used 12 vCPU-minutes."]}}